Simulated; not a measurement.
{"material": "amorphous SiO₂/largely crystalline HfO₂ with an oxide layer of 50% In and 50% Nd", "family": "dipole layers between amorphous silica and largely crystalline hafnia", "design": {"dopant": "Nd", "codopant": "In", "share": 50}, "added_cations_1e14_per_cm2": {"In": 3.63, "Nd": 3.63}, "method": "Learned potentials made this structure. NEP89 quenched the two films, and PET-MAD relaxed them, and then, with every mass set to 25 u, melted the middle of the stack at 5000 K, held it at 3200 K for 4.5 ps, cooled it to 1400 K in 9 ps and then to 100 K, and relaxed it. r²SCAN in our DFT code at 500 eV (PAW, Γ point, dipole correction) then relaxed it for up to 12 steps, towards 0.12 eV/Å. Atoms tagged 0 stayed where the potentials put them, and those tagged 2 moved as one body. The undoped stacks' and crystalline oxides' values were calculated beforehand in our DFT code, with the same PAW files. A threshold shift is the vacuum step of a blank, which is the same stack with a layer of HfO₂, less this stack's. The learned potential is poor for open 4f shells, so it melted La in place of Nd, and only the DFT relaxation tells the two apart. There Nd is trivalent, with its 4f electrons held in the core, so their levels are left out of the gap.", "check_against_measurements": "This method missed its check: for six elements, differences between mean shifts were 0.32 V off, where 0.25 was allowed and predicting no change gives 0.44. That supports a large change's direction, and not its size. The other quantities are unchecked. No measured shift was compared for In. No measured shift was compared for Nd.", "limits": "There is no silicon channel, gate metal or fixed charge, and the layer was put at the interface by hand. The potentials have no explicit long-range electrostatics. PET-MAD's energies favour large dipoles more than r²SCAN's do, so it probably exaggerates differences between layers. The slab's free faces can set its gap. The melt's height is fixed by an assumed volume for each oxide, which the added thickness mostly repeats.", "note": "This is one small glass. Its step scatters from glass to glass by 0.6 to 1.2 V, depending on the layer, so only the mean of many is a prediction. A state's shares are as our DFT code divides it among the atoms, and another division would give other shares.", "caution": "Some of these results are doubtful; see the notes after them.", "zero_of_the_shifts": "The blank only adds HfO₂ to HfO₂, which should shift nothing, yet its vacuum step lies 0.26 ± 0.05 V from that of the stack with no layer, for an unknown cause. So the zero of these shifts is unsure by about that much, and those from the blank were mostly more negative than the measured ones.", "threshold_shift_of_all_cells_V": {"mean": -0.443, "standard_error": 0.072, "cells": 127, "mean_from_the_stack_with_no_layer": -0.181}, "r2SCAN": {"vacuum_step_hafnia_less_silica_eV": -0.735, "slab_gap_eV": 2.858, "highest_filled_state_shares": {"O": 0.94, "Si": 0.0, "Hf": 0.05, "In": 0.0, "Nd": 0.01}, "lowest_empty_state_shares": {"O": 0.54, "Si": 0.05, "Hf": 0.01, "In": 0.38, "Nd": 0.03}, "threshold_shift_V": -0.857, "largest_force_left_eV_per_angstrom": 0.066, "dopants": {"In": {"effective_coordination_number": 4.91, "oxygen_bond_angstrom": 2.152, "share_of_its_oxygens_on_Si": 0.61, "share_of_its_oxygens_on_Hf": 0.39}, "Nd": {"effective_coordination_number": 4.85, "oxygen_bond_angstrom": 2.39, "share_of_its_oxygens_on_Si": 0.72, "share_of_its_oxygens_on_Hf": 0.39}}, "Si_O_Si_bridges": 37, "oxygens_on_one_Si": 22, "O_O_bonds": 0}, "structure_from_the_learned_potentials": {"cell_angstrom": [10.5, 10.5, 29.0], "elements": "O O O Si O Si O Si O O O Si Si O Si O Si O O Si O O O Si Si O O O Si Si O Si O Si O Si O Si O Si O O Si O Si O O O O Si O O O O O O O O O O Si O Si O Si O O O O O Si O O O O O Hf O Hf Hf Hf Hf O O O O Hf O O Hf O O Hf O O Hf O O Hf O O O Hf O O O O Hf O Hf Hf O O O Hf O Hf O Hf O Hf O O Hf O O O O O O O O O O Hf Hf O Hf O Hf O O Hf O In O Nd Nd Nd O O O In O O O In O Nd In O O O O", "tags": "00010110010111000001011011011100011010101001101101001010110000110101000111112111221121212222221222112111212122122211121211122221211211212212211211111111111111111111", "positions_angstrom": [[5.747, 2.725, 7.603], [1.735, 3.892, 5.635], [0.318, 4.396, 7.781], [6.368, 2.943, 9.103], [6.294, 5.914, 7.464], [0.319, 9.226, 16.656], [1.483, 6.288, 9.091], [0.259, 4.372, 6.154], [9.318, 0.576, 5.373], [7.793, 5.201, 12.271], [5.131, 6.697, 5.368], [10.445, 8.343, 11.639], [0.508, 5.007, 9.283], [3.154, 4.775, 12.034], [8.843, 1.992, 6.033], [10.344, 5.91, 5.751], [7.461, 5.685, 8.566], [9.013, 8.357, 6.013], [1.593, 8.544, 7.737], [6.144, 9.552, 11.263], [6.5, 4.325, 5.412], [4.89, 5.14, 14.604], [9.062, 7.475, 11.705], [5.953, 2.95, 6.014], [1.612, 7.881, 9.202], [5.227, 0.208, 12.022], [3.918, 0.04, 8.6], [0.634, 3.771, 12.774], [8.491, 6.068, 11.108], [4.231, 8.953, 8.949], [9.634, 3.344, 5.543], [9.035, 6.769, 6.215], [1.346, 0.962, 8.406], [1.903, 3.814, 11.725], [9.812, 3.75, 15.623], [6.416, 5.857, 5.834], [9.684, 5.388, 10.184], [2.049, 9.017, 6.254], [7.183, 1.649, 9.663], [10.226, 0.905, 8.436], [7.286, 6.415, 10.008], [4.352, 7.884, 7.706], [3.193, 3.701, 6.363], [3.038, 8.327, 9.88], [7.517, 6.562, 16.4], [0.735, 9.336, 5.397], [0.393, 8.414, 10.084], [8.603, 1.943, 12.055], [9.304, 1.963, 7.602], [8.247, 1.075, 10.729], [8.743, 6.346, 7.788], [9.842, 10.011, 7.71], [2.389, 2.206, 11.769], [4.4, 3.028, 5.45], [5.577, 9.03, 9.831], [3.531, 5.275, 6.844], [5.246, 3.269, 10.214], [5.594, 9.897, 15.676], [7.236, 1.981, 5.698], [2.794, 10.474, 6.362], [9.833, 9.723, 6.109], [7.792, 6.409, 5.26], [4.847, 3.489, 14.818], [5.518, 3.004, 13.372], [3.943, 6.858, 6.47], [0.965, 7.618, 12.69], [7.516, 4.09, 8.882], [1.317, 3.947, 10.194], [2.828, 7.73, 5.657], [3.059, 2.506, 7.485], [2.815, 0.906, 7.715], [7.66, 10.096, 11.077], [8.108, 5.923, 15.039], [2.034, 0.312, 19.523], [3.409, 2.886, 15.084], [3.906, 2.696, 18.118], [0.484, 5.54, 23.31], [2.254, 2.755, 20.103], [7.677, 1.511, 19.541], [0.431, 1.558, 19.665], [2.235, 8.204, 22.205], [7.483, 5.541, 23.31], [4.066, 5.105, 17.509], [0.788, 5.385, 17.777], [7.485, 6.793, 21.726], [9.382, 0.23, 19.565], [9.233, 8.204, 22.208], [10.455, 9.891, 12.156], [7.482, 4.069, 21.922], [5.73, 2.953, 22.212], [0.483, 9.319, 21.922], [9.232, 4.393, 23.737], [7.485, 0.288, 23.316], [7.481, 1.542, 21.734], [3.116, 10.31, 13.895], [0.484, 0.287, 23.316], [5.738, 9.641, 23.737], [2.233, 4.391, 23.74], [3.965, 6.459, 15.962], [4.345, 10.145, 18.703], [7.486, 9.322, 21.919], [6.716, 7.961, 18.967], [7.483, 6.21, 19.634], [0.365, 8.368, 15.292], [5.728, 1.585, 23.688], [2.066, 5.411, 19.971], [2.232, 6.833, 23.678], [2.349, 4.266, 18.495], [5.733, 6.836, 23.68], [3.982, 5.54, 23.308], [5.759, 3.796, 18.058], [3.98, 4.067, 21.92], [9.231, 9.639, 23.74], [9.235, 1.583, 23.688], [4.827, 9.441, 13.933], [1.66, 10.177, 16.777], [0.527, 6.621, 19.516], [2.231, 1.581, 23.691], [2.494, 9.138, 18.488], [5.731, 4.395, 23.734], [3.846, 1.414, 19.623], [5.752, 2.262, 19.894], [4.157, 7.603, 14.152], [2.231, 2.95, 22.215], [0.483, 6.792, 21.725], [3.984, 6.793, 21.725], [2.236, 9.638, 23.735], [0.563, 8.26, 18.001], [9.236, 6.834, 23.682], [6.015, 4.943, 19.674], [2.067, 8.061, 20.059], [0.483, 1.54, 21.733], [7.362, 5.363, 17.532], [9.298, 5.384, 19.44], [9.231, 2.952, 22.214], [5.62, 9.063, 17.477], [3.98, 1.542, 21.733], [5.736, 8.204, 22.206], [9.246, 7.9, 20.057], [3.986, 0.288, 23.315], [3.988, 9.32, 21.922], [0.719, 2.737, 18.022], [8.632, 9.088, 18.51], [0.483, 4.067, 21.923], [0.191, 1.602, 12.306], [2.201, 5.903, 15.406], [5.019, 6.063, 12.5], [7.945, 3.718, 14.175], [0.259, 6.011, 14.573], [7.058, 10.405, 18.369], [3.764, 8.076, 17.276], [5.957, 8.384, 12.376], [1.29, 9.488, 13.813], [9.524, 10.097, 16.946], [8.549, 7.614, 17.064], [7.657, 2.845, 18.08], [9.443, 4.102, 17.714], [9.741, 0.997, 9.992], [1.451, 2.063, 15.772], [4.476, 2.153, 11.77], [9.277, 2.71, 20.134], [0.434, 0.932, 14.215], [6.04, 7.258, 16.312], [6.018, 3.309, 15.94]]}, "structure_after_r2SCAN": {"cell_angstrom": [10.5, 10.5, 29.0], "elements": "O O O Si O Si O Si O O O Si Si O Si O Si O O Si O O O Si Si O O O Si Si O Si O Si O Si O Si O Si O O Si O Si O O O O Si O O O O O O O O O O Si O Si O Si O O O O O Si O O O O O Hf O Hf Hf Hf Hf O O O O Hf O O Hf O O Hf O O Hf O O Hf O O O Hf O O O O Hf O Hf Hf O O O Hf O Hf O Hf O Hf O O Hf O O O O O O O O O O Hf Hf O Hf O Hf O O Hf O In O Nd Nd Nd O O O In O O O In O Nd In O O O O", "tags": "00010110010111000001011011011100011010101001101101001010110000110101000111112111221121212222221222112111212122122211121211122221211211212212211211111111111111111111", "positions_angstrom": [[5.747, 2.725, 7.603], [1.735, 3.892, 5.635], [0.318, 4.396, 7.781], [6.39, 2.929, 9.101], [6.294, 5.914, 7.464], [0.699, 9.003, 16.361], [1.574, 6.254, 9.067], [0.259, 4.372, 6.154], [9.318, 0.576, 5.373], [7.791, 5.044, 12.15], [5.131, 6.697, 5.368], [10.464, 8.195, 11.549], [0.582, 4.984, 9.273], [3.386, 4.595, 11.912], [8.843, 1.992, 6.033], [10.344, 5.91, 5.751], [7.461, 5.685, 8.566], [9.013, 8.357, 6.013], [1.593, 8.544, 7.737], [6.309, 9.444, 11.087], [6.5, 4.325, 5.412], [5.299, 4.918, 14.367], [9.067, 7.374, 11.703], [5.953, 2.95, 6.014], [1.633, 7.852, 9.186], [5.415, 0.077, 11.879], [3.918, 0.04, 8.6], [0.828, 3.74, 12.681], [8.531, 5.981, 11.078], [4.242, 8.961, 8.928], [9.634, 3.344, 5.543], [9.035, 6.769, 6.215], [1.346, 0.962, 8.406], [2.076, 3.724, 11.612], [10.206, 3.53, 15.339], [6.416, 5.857, 5.834], [9.745, 5.336, 10.165], [2.049, 9.017, 6.254], [7.242, 1.666, 9.693], [10.226, 0.905, 8.436], [7.302, 6.392, 10.012], [4.352, 7.884, 7.706], [3.193, 3.701, 6.363], [3.042, 8.358, 9.871], [7.925, 6.36, 16.112], [0.735, 9.336, 5.397], [0.325, 8.306, 9.97], [8.735, 1.858, 12.09], [9.304, 1.963, 7.602], [8.314, 1.06, 10.735], [8.743, 6.346, 7.788], [9.842, 10.011, 7.71], [2.48, 2.089, 11.606], [4.4, 3.028, 5.45], [5.67, 9.012, 9.661], [3.531, 5.275, 6.844], [5.251, 3.232, 10.18], [5.9, 9.736, 15.388], [7.236, 1.981, 5.698], [2.794, 10.474, 6.362], [9.833, 9.723, 6.109], [7.792, 6.409, 5.26], [5.205, 3.272, 14.568], [5.872, 2.775, 13.143], [3.943, 6.858, 6.47], [1.062, 7.4, 12.452], [7.516, 4.09, 8.882], [1.422, 3.906, 10.117], [2.828, 7.73, 5.657], [3.059, 2.506, 7.485], [2.815, 0.906, 7.715], [7.815, 10.026, 10.928], [8.581, 5.723, 14.78], [2.451, 0.118, 19.194], [3.756, 2.671, 14.768], [4.312, 2.482, 17.775], [0.918, 5.33, 22.967], [2.669, 2.566, 19.758], [8.096, 1.306, 19.203], [0.855, 1.352, 19.338], [2.669, 7.995, 21.862], [7.916, 5.331, 22.967], [4.519, 4.906, 17.244], [1.18, 5.184, 17.471], [7.918, 6.584, 21.383], [9.811, 0.03, 19.212], [9.667, 7.994, 21.865], [10.536, 9.734, 12.057], [7.915, 3.86, 21.579], [6.164, 2.744, 21.869], [0.916, 9.11, 21.579], [9.665, 4.183, 23.394], [7.918, 0.079, 22.973], [7.915, 1.333, 21.391], [3.359, 10.098, 13.61], [0.917, 0.078, 22.973], [6.172, 9.432, 23.394], [2.667, 4.181, 23.396], [4.345, 6.248, 15.696], [4.75, 9.953, 18.383], [7.92, 9.112, 21.576], [7.109, 7.771, 18.666], [7.898, 6.014, 19.302], [0.771, 8.089, 15.038], [6.162, 1.376, 23.345], [2.499, 5.224, 19.634], [2.665, 6.624, 23.334], [2.773, 4.085, 18.166], [6.167, 6.626, 23.336], [4.416, 5.331, 22.965], [6.166, 3.589, 17.788], [4.413, 3.858, 21.576], [9.665, 9.43, 23.397], [9.668, 1.374, 23.345], [5.07, 9.234, 13.698], [2.015, 9.999, 16.456], [0.945, 6.423, 19.19], [2.664, 1.371, 23.347], [2.902, 8.952, 18.169], [6.164, 4.185, 23.391], [4.256, 1.219, 19.285], [6.174, 2.056, 19.541], [4.453, 7.372, 13.896], [2.665, 2.741, 21.872], [0.916, 6.583, 21.381], [4.417, 6.584, 21.381], [2.669, 9.429, 23.392], [0.978, 8.07, 17.706], [9.669, 6.624, 23.339], [6.449, 4.727, 19.394], [2.503, 7.855, 19.718], [0.917, 1.331, 21.39], [7.718, 5.14, 17.212], [9.705, 5.183, 19.124], [9.665, 2.743, 21.87], [6.014, 8.871, 17.168], [4.414, 1.332, 21.389], [6.17, 7.995, 21.862], [9.669, 7.691, 19.733], [4.419, 0.078, 22.972], [4.421, 9.111, 21.578], [1.141, 2.519, 17.676], [9.022, 8.89, 18.213], [0.917, 3.858, 21.579], [0.361, 1.465, 12.176], [2.612, 5.611, 15.204], [5.312, 5.842, 12.294], [8.21, 3.527, 14.016], [0.624, 5.722, 14.388], [7.457, 10.209, 18.054], [4.17, 7.875, 16.974], [6.16, 8.213, 12.121], [1.533, 9.29, 13.545], [9.875, 9.842, 16.604], [8.978, 7.345, 16.844], [8.079, 2.631, 17.746], [9.852, 3.88, 17.426], [9.811, 1.035, 9.998], [1.824, 1.834, 15.532], [4.578, 2.013, 11.726], [9.71, 2.509, 19.78], [0.727, 0.743, 14.016], [6.472, 7.09, 15.972], [6.401, 3.065, 15.66]]}, "notes_on_the_results": {"known_limit": "Where our DFT code holds a lanthanide's 4f shell in the core, it uses pslibrary's PAW files with an added f projector. That projector was set by agreement with VASP, so a repeat in VASP isn't wholly independent. "}, "run_times": ["melt and quench of 2 cells with the learned potential PET-MAD, 64 runs (164 atoms): 2,757 to 4,960 s each on 4 vCPUs (AMD EPYC, Intel Xeon).", "r²SCAN relaxation in our DFT code, 127 runs (164 atoms): 118 to 1,465 s each on 16 vCPUs (AMD EPYC, Intel Xeon).", "HSE06 single point in our DFT code, 4 runs (164 atoms): 840 to 1,235 s each on 16 vCPUs (Intel Xeon)."]}